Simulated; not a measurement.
{"formula": "AuCrS4", "space_group": "P2/m", "property": "Mössbauer parameters", "of": {"nucleus": "197Au"}, "method": {"name": "r²SCAN", "program": "dft", "known_error": "Those of linear gold(I) were 11 to 38% too small, and those of square-planar gold(III) up to 1.9 mm/s off, most of all where the measured one is near zero. These runs use the DFT code's usual PAW data, as the ground state did."}, "notes": ["The hyperfine field rests on the calculated magnetic order, leaves out its orbital and dipolar parts, which can be as large, and isn't given as a value. It has hardly been tested at this nucleus, and may be several times off.", "Spin–orbit coupling is left out, which can move the gradients at and beside Au. In our tests it moved some heavy elements' by next to nothing, and Bi's in Bi₂Se₃ by over half.", "The gradients are those of the magnetic state, whose order, uneven filling of the orbitals or slight distortion can give a site a gradient or an asymmetry that the structure's symmetry forbids.", "The remaining notes are on the crystal's structure and ground state.", "r²SCAN can choose the wrong magnetic order, or give one to a crystal that really has none."], "caution": "The crystal's structure or ground state is in some doubt; see the notes after the results.", "structure": {"cell": {"a": 4.74, "b": 3.534, "c": 6.994, "beta": 91.5}, "sites": [["Au", "1a", 0, 0, 0], ["Cr", "1f", 0, 0.5, 0.5], ["S", "2m", 0.3203, 0, 0.4095], ["S", "2n", 0.1964, 0.5, 0.8207]], "relaxed_in": "r²SCAN", "starting_structure": "a guess, made by putting other elements into another crystal's structure, and relaxing or resizing it with learned potentials"}, "values": {"sites": {"Au": {"isomer_shift_mm_per_s": null, "quadrupole_splitting_mm_per_s": 2.21, "Vzz_1e21_V_per_m2": 20.1, "asymmetry": 0.5, "Vzz_axis": "at 88° to its shortest bond (to S)", "contact_hyperfine_field_T": null}}}, "ground_state": {"method": "r²SCAN", "program": "dft", "energy_above_hull_meV_per_atom": 53, "magnetic_order": "antiferromagnetic"}, "notes_on_the_results": {"notes": ["The parameters are for atoms at rest. Velocities are for the γ ray of 77.3 keV. The splitting has the sign of eQVzz, for the ground level's tabulated quadrupole moment Q of +547 mb (Stone, IAEA, INDC(NDS)-0833, 2021).", "At Au the isomer shift comes out as +2.21 mm/s.", "At Au the calculation gives a contact hyperfine field of zero.", "By Löwdin's projections in the DFT code, Au's d orbitals hold 9.36 electrons, and dxy + dx²−y² − (dxz + dyz)/2 − dz² is −0.44, with z along the axis of Vzz. These counts move charge from anions to cations, so they compare only between sites with like neighbours, and to about 0.03 electron. A positive imbalance makes Vzz more positive, but uneven p orbitals, which aren't counted, often outweigh it.", "The isomer shift is against a source in Pt, from the density at the nucleus by a straight line that is fitted to the measured shifts of 12 sites. It misses those by nearly a fifth of their range, so the shift isn't given as a value.", "The remaining notes are on the crystal's structure and ground state.", "Calculated moments can open a gap as narrow as this crystal's in one that is really a metal, as r²SCAN's do in TaSe₂, though a real gap may also be wider."]}, "run_times": {"this_property": ["r²SCAN single point with electric field gradients (12 atoms, 168 k-points, spin-polarised): 58 s on 4 vCPUs (Intel Xeon).", "r²SCAN single point (12 atoms, 168 k-points, spin-polarised): 14 s on 16 vCPUs (AMD EPYC).", "Together these used 7.6 vCPU-minutes."]}}